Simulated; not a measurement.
{"step": "Ru(PhEt)(chd)* → Ru(cyclo[CH2CHCHCHCHCH])(PhEt)* + H*", "covered_by": "PhEt*, 1 in the cell, or 0.6 a nm²", "abbreviations": {"PhEt": "ethylbenzene, C8H10", "chd": "1,3-cyclohexadiene, C6H8"}, "face": "Ru(0001)", "about": "Part of a network of reactions for the thermal atomic layer deposition of Ru on itself. The slab was cut from the crystal at rev-vdW-DF2's lattice (a = 2.711, c = 4.276 Å), and is 6.4 Å thick, with its lowest 50% of atoms held. In rev-vdW-DF2's tests of this slab with Cl, CO and an adatom, a finer k-mesh than the energies' moved an energy of adsorption by up to 0.01 eV (0.5%), a wider cell (where the site was the same) by 0.01 eV (0.6%), and more held layers by 0.07 eV (3.3%), where the percentages are of those energies' mean size.", "method": "Plane-wave PAW DFT in our DFT code. rev-vdW-DF2 made the structures and vibrations, from starts that learned potentials proposed, and r²SCAN+rVV10, optB88-vdW and RPBE are single points on those structures. optB88-vdW is close kin to rev-vdW-DF2, so their agreement shows little. RPBE has no dispersion, so it binds large fragments too weakly, to the slab and to each other. A star marks what is adsorbed. Energies are electronic, with no zero-point energy unless they say so. PET-MAD ran with D3 dispersion. The slab is Ru100, with its lowest 50 atoms held, in a cell of 1.59 nm² by 27.5 Å, with a dipole correction. Its k-mesh is 2×2 shifted for structures and 3×3 shifted for energies, which are extrapolated from a Gaussian smearing of 0.2 eV. Each energy had a search for lower electronic states. rev-vdW-DF2's also tested for a magnet, and the other methods have spin only where it found one. In a bond or a structure the slab's atoms are marked (s) and the layer's (l), and z is from the slab's highest atom under the layer alone. Atoms count as bonded within 1.22 times the sum of their covalent radii plus 0.1 Å, and hollows of different stacking aren't told apart. Wavenumbers are with the slab held still, so by the reduced mass the stretch of a bond to one of its atoms is too low, by up to about half where that atom is much the lighter. The layer is held still too, so the stretch of a heavy atom's bond to one of its light atoms can be several times too low. The layer's copies are spectators, and whatever the equation names is added to them. Every structure has that same count, which stay whole on the slab but are arranged anew, and its energy is taken against the layer alone, as its own search arranged it, which needn't be the lowest way. What is added can squeeze the spectators into the rest of a small cell, which can cost more than on a wide face at this coverage. Only a metal atom that is added, bare or in a complex, may bond to spectators, and not if one of its ligands is their like. Any other bond to one counts as another species, and so as another step. Whether such a layer would form, or last at a process's temperature, isn't tested here. Each reactant and product is at its lowest found, in a cell of its own with the whole layer. But Ru(PhEt)(chd)* was sought by landing the free molecule, so a lower form may lie behind a barrier. A path may pass through such a form, and the values still count from the given one.", "the_layer_alone_in_rev-vdW-DF2": {"copies_by_their_bonds": {"C to 1 Ru (×5)": 1}}, "search": "The learned potential PET-MAD began 18 scans and 40 guesses with the bonds half made, tried tops in 64 further arrangements of the spectators, and refined the lowest. DFT tried 3 of its lowest paths, and a lower one may exist. Moves between sites, of the spectators too, are taken to be faster than the step.", "known_errors": ["Against 15 barriers of small molecules on Ru, Rh, Ir and NiAl, derived from measurements (three are those of functionals that match molecular beams, one of them RPBE), the mean absolute error was 0.41 eV (46% of the mean size) in rev-vdW-DF2, 0.50 (55%) in r²SCAN+rVV10, 0.35 (39%) in optB88-vdW and 0.16 (18%) in RPBE. On average rev-vdW-DF2 put the 7 from the gas 0.56 eV (77%) too low, the 5 splittings on the surface 0.29 eV (31%) too low and the 3 recombinations 0.28 eV (22%) too high. In rev-vdW-DF2, 29 differences between them of over 0.2 eV (0.87 on average) were 58% off, and 86% had the right sign. So rev-vdW-DF2 missed our pass mark (0.2 eV and 25%, with differences under 50% off and 85% right in sign). RPBE met it. Trends between faces are barely tested. No measured case had a halogen, a precursor or a large ligand, or was on Mo or a silicide.", "In all 26 whole reactions that were checked against tabulated enthalpies (of metal halides, carbonyls and RuO₄), all four methods put the way from the gaseous precursor to the film too far uphill, by a mean 1.6 to 1.9 eV a molecule (47% to 57% of the mean size). Their spread doesn't show this error, and how it's shared among the steps is unknown.", "That check is of clean faces. Among spectators only two values were checked, water's binding among O on Ru and CO's barrier to burning among O on Rh (with 0.44 of a layer, against the measured 0.5), and the mean absolute error was 0.18 eV (20% of the mean size) in rev-vdW-DF2, 0.33 (37%) in r²SCAN+rVV10, 0.18 (21%) in optB88-vdW and 0.27 (30%) in RPBE. These are too few for a pass.", "A lower arrangement may exist. A fragment that is no step's reactant has seldom had such a start.", "Of 161 random states and tops on covered faces, a search twice as long from another seed found one lower by over 0.1 eV for 29 (18%), by 1.12 eV at most, and only a higher one for 25. It found one for 1 of the 2 that had none.", "In 14 random cases with no spin in the narrower cells, VASP's r²SCAN+rVV10 gave the saddles' heights over their two ends within 0.008 eV of this program's on average (1.0% of their mean size), and 0.04 eV at worst."], "outcome": "The top is a saddle that was converged on DFT's forces, with a negative curvature along its mode. DFT relaxations from its two sides gave the structures before and after it. Those could stop at 0.05 eV/Å, so either may be a shelf and no true minimum.", "top_above_the_reactants_eV": {"covered": {"rev-vdW-DF2": 1.05, "r²SCAN+rVV10": 1.18, "optB88-vdW": 0.89, "RPBE": 0.54, "range": "0.64 eV, 70% of their mean size (0.29 eV without RPBE)"}, "clean": {"r²SCAN+rVV10": 1.34, "optB88-vdW": 1.04, "RPBE": 0.51}}, "top_above_the_free_molecule_eV": {"covered": {"rev-vdW-DF2": -0.61, "r²SCAN+rVV10": -0.9, "optB88-vdW": -0.72, "RPBE": 1.34, "range": "2.24 eV, 251% of their mean size (0.29 eV without RPBE)", "signs": "differ, but only by RPBE's"}, "clean": {"r²SCAN+rVV10": -1.05, "optB88-vdW": -0.81, "RPBE": 0.9}}, "rise_of_the_top_from_the_clean_face_eV": {"optB88-vdW": 0.09, "RPBE": 0.44, "signs": "agree"}, "rates": {"about": "By transition-state theory, at kT/h over the highest in free energy of the top and the two sides, with no tunnelling, diffusion or count of equivalent paths. Where two fragments meet, a constant is per site, and is to be multiplied by both coverages. The adsorbate's atoms vibrate harmonically on a rigid slab, with imaginary modes and those under 50 cm⁻¹ raised to that, which understates the entropy of what is loosely bound. They leave out the layer's own vibrations and the entropy of its arrangements. The products apart have no energy here, so no rise to them is counted.", "°C": [200, 300, 400], "forward": {"rev-vdW-DF2_zero_point_change_to_the_top_eV": -0.12, "rev-vdW-DF2_prefactor_over_the_top_at_300_°C_per_s": "6.5e+12", "log10_rate_constant_per_s": {"rev-vdW-DF2": [2.9, 4.7, 5.9], "r²SCAN+rVV10": [1.6, 3.6, 5.0], "optB88-vdW": [4.6, 6.0, 7.1], "RPBE": [8.4, 9.2, 9.7], "range": [6.8, 5.6, 4.7], "range_without_RPBE": [3.0, 2.4, 2.1]}}, "from_the_gas": {"about": "Of an ideal gas that is trapped at every collision, and then either leaves or takes this step, on 15 sites a nm². It assumes a free way to where the path begins, which may be a ready hole in the layer, so the real chance may be orders of magnitude lower.", "collisions_per_site_and_s_at_10_Pa": [4800.0, 4300.0, 4000.0], "log10_chance_per_collision_if_the_way_in_is_free": {"rev-vdW-DF2": [0.0, 0.0, -0.1], "r²SCAN+rVV10": [0.0, 0.0, 0.0], "optB88-vdW": [0.0, 0.0, 0.0], "RPBE": [-18.0, -15.7, -14.0], "range": [18.0, 15.7, 14.0], "range_without_RPBE": [0.0, 0.0, 0.1]}}}, "in_rev-vdW-DF2": {"apart": {"Ru(PhEt)(chd)*": "C to 1 Ru (×4)"}, "along_the_path": {"before": {"eV_against_the_top_on_the_structures_mesh": -0.46, "parting_C26–H27_Å": 1.14, "bonded": "no bond to the slab"}, "top": {"eV_against_the_top_on_the_structures_mesh": 0.0, "parting_C26–H27_Å": 1.57, "bonded": "C to 1 Ru; H to 1 Ru"}, "after": {"eV_against_the_top_on_the_structures_mesh": -0.47, "parting_C26–H27_Å": 2.49, "bonded": "C to 1 Ru; H to 3 Ru"}}, "at_the_top": {"bonds_to_the_slab_Å": {"C26–Ru(s)": [2.29], "H27–Ru(s)": [1.71]}, "own_bonds_Å": {"C2–C6": 1.53, "Ru1–C9": 2.25, "C6–C9": 1.5, "Ru1–C10": 2.23, "C9–C10": 1.42, "Ru1–C12": 2.21, "C10–C12": 1.43, "Ru1–C14": 2.25, "C12–C14": 1.42, "Ru1–C16": 2.23, "C14–C16": 1.42, "Ru1–C18": 2.24, "C9–C18": 1.42, "C16–C18": 1.42, "Ru1–C20": 2.13, "Ru1–C22": 2.13, "C20–C22": 1.43, "Ru1–C24": 2.18, "C22–C24": 1.44, "C24–C26": 1.51, "C26–C29": 1.51, "Ru1–C32": 2.16, "C20–C32": 1.44, "C29–C32": 1.51}, "bader_charge_e": -0.15, "bader_charges_e": {"Ru1": 0.64, "C2": 0.02, "C6": 0.06, "C9": -0.06, "C10": -0.09, "C12": -0.07, "C14": -0.07, "C16": -0.09, "C18": -0.12, "C20": -0.11, "C22": -0.12, "C24": -0.12, "C26": -0.13, "C29": 0.04, "C32": -0.11}, "work_function_eV": {"the_layer_alone": 4.48, "with_it": 3.76}, "wavenumbers_cm-1": "866i 26 30 39 43 57 81 86 111 141 161 168 207 231 250 309 320 356 367 387 398 405 434 457 479 532 546 557 574 612 628 663 754 770 784 790 812 819 830 849 851 875 893 901 911 926 950 962 978 986 995 1001 1006 1041 1046 1060 1081 1107 1120 1125 1168 1182 1203 1219 1231 1283 1285 1295 1326 1343 1355 1375 1391 1395 1403 1423 1434 1435 1446 1476 1494 1649 2505 2802 2844 2890 2921 2953 2964 2985 2990 3003 3018 3023 3055 3071 3072 3083 3096", "to_the_nearest_spectators_Å": ["H28–H(l) 2.29"], "structure_Å": "Ru1 0.00 0.00 4.38; C2 0.13 -4.69 3.89; H3 -0.67 -4.70 3.13; H4 -0.31 -4.97 4.86; H5 0.86 -5.45 3.59; C6 0.78 -3.30 3.96; H7 1.21 -3.05 2.97; H8 1.62 -3.31 4.68; C9 -0.21 -2.24 4.34; C10 -0.34 -1.78 5.68; H11 0.33 -2.18 6.45; C12 -1.28 -0.76 6.02; H13 -1.34 -0.40 7.04; C14 -2.15 -0.24 5.02; H15 -2.86 0.55 5.27; C16 -2.01 -0.67 3.68; H17 -2.60 -0.21 2.89; C18 -1.06 -1.68 3.35; H19 -0.95 -1.99 2.30; C20 1.64 1.14 5.15; H21 1.91 1.10 6.20; C22 0.62 2.02 4.66; H23 0.08 2.70 5.32; C24 0.31 1.84 3.26; H25 -0.57 2.35 2.87; C26 1.49 1.75 2.31; H27 0.60 0.96 1.28; H28 1.96 2.75 2.20; C29 2.50 0.72 2.78; H30 3.53 1.12 2.72; H31 2.50 -0.20 2.10; C32 2.14 0.22 4.16; H33 2.77 -0.60 4.53; Ru(s) 1.35 1.84 0.02; H(l) 2.66 4.89 2.58"}}, "notes": ["In RPBE the reactant lies above the free molecule at this structure, so barriers and rates from that state mean little there."], "doubts": ["The barrier to getting through the layer from the gas has no estimate here, and may be what limits this step."], "run_times": ["a search for a fragment's layers with the learned potential PET-MAD (208 atoms): 3,954 s on 16 vCPUs (AMD EPYC).", "anneals by molecular dynamics, and relaxations with a learned potential, and not DFT (118 atoms): 92 s on one shared H100.", "relaxations with a learned potential, and not DFT (118 atoms): 2 s on one shared H100.", "rev-vdW-DF2 relaxation of a slab in our DFT code, 5 runs (118 atoms): 200 to 298 s each on 16 vCPUs (AMD EPYC).", "rev-vdW-DF2 single point on a slab in our DFT code, with a search for lower electronic states, 4 runs (118 to 151 atoms): 157 to 1,152 s each on 16 vCPUs (AMD EPYC, Intel Xeon).", "a search for a fragment's poses with the learned potential PET-MAD (133 atoms): 677 s on 16 vCPUs (AMD EPYC).", "a search for a step's saddles with the learned potential PET-MAD, 2 runs (133 to 151 atoms): 2,397 to 3,910 s each on 16 vCPUs (AMD EPYC).", "a search for a fragment's poses among spectators with the learned potential PET-MAD (151 atoms): 632 s on 16 vCPUs (AMD EPYC).", "rev-vdW-DF2 search for a saddle and its ends in our DFT code, with the learned potential PET-MAD choosing the steps (151 atoms): 2,467 s on 16 vCPUs (AMD EPYC).", "r²SCAN+rVV10 single point on a slab in our DFT code, with a search for lower electronic states, 2 runs (118 to 151 atoms): 994 to 1,477 s each on 16 vCPUs (Intel Xeon).", "optB88-vdW single point on a slab in our DFT code, with a search for lower electronic states, 2 runs (118 to 151 atoms): 152 to 177 s each on 16 vCPUs (AMD EPYC, Intel Xeon).", "RPBE single point on a slab in our DFT code, with a search for lower electronic states, 2 runs (118 to 151 atoms): 115 to 423 s each on 16 vCPUs (AMD EPYC, Intel Xeon).", "rev-vdW-DF2 force constants of an adsorbate by finite differences in our DFT code, 6 runs (151 atoms): 1,130 to 5,254 s each on 16 vCPUs (AMD EPYC, Intel Xeon)."]}